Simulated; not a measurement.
{"formula": "Rb2TeI6", "space_group": "Fm-3m", "property": "the gap in a hybrid made for molecules, with unscreened exchange at long range", "method": {"name": "a long-range corrected hybrid, starting from the crystal as relaxed in r²SCAN+rVV10", "program": "dft", "settings": {"hybrid": "LC-wPBE"}, "run_in": "LC-ωPBE", "as_run": ["The DFT code calculated the crystal as relaxed in r²SCAN+rVV10, with no atom moved, in LC-ωPBE, which has no exact exchange at short range and 100% at long range, on PBE."], "in_general": "CAM-B3LYP (Yanai et al., 2004) and LC-ωPBE (Vydrov and Scuseria, 2006) lack a crystal's screening. Spin–orbit coupling and zero-point motion are left out. Allowing for those, in our tests CAM-B3LYP's gaps were 1 to 3 eV too wide in semiconductors and main-group oxides, and LC-ωPBE's 4 to 5, reaching 5 and 7 with partly filled d shells. CAM-B3LYP was within about 1 eV in alkali halides and alkaline-earth fluorides. The DFT code gives the levels and the moments. Our own scripts find the band edges, taking levels between the k-mesh's points from a like hybrid of shorter range.", "caveats": ["Spin–orbit coupling, which is left out, may narrow this gap. In our tests on 207 iodides, pooled over methods from PBE and r²SCAN to hybrids and G₀W₀, it took 0.2 eV off the gap in the median, and up to 0.5."]}, "notes": ["The DFT code calculated the crystal as relaxed in r²SCAN+rVV10, with no atom moved, in LC-ωPBE, which has no exact exchange at short range and 100% at long range, on PBE."], "structure": {"cell": {"a": 11.579}, "sites": [["Rb", "8c", 0.25, 0.25, 0.25], ["Te", "4a", 0, 0, 0], ["I", "24e", 0.2535, 0, 0]], "relaxed_in": "r²SCAN+rVV10", "starting_structure": "a calculated one from the Materials Cloud three-dimensional crystals database, as copied in the data set Massive Atomic Diversity"}, "values": {"band_gap_by_LC-ωPBE_in_eV": 5.31}, "notes_on_the_results": {"notes": ["Band gap (LC-ωPBE): 5.31 eV, indirect, from X to L. The least direct gap is 5.82 eV, at L. Spin–orbit coupling, which is left out, may narrow this gap. In our tests on 207 iodides, pooled over methods from PBE and r²SCAN to hybrids and G₀W₀, it took 0.2 eV off the gap in the median, and up to 0.5. r²SCAN+rVV10's own gap is 1.39 eV, from Γ to L, and its least direct gap is 1.77 eV."]}, "run_times": {"this_calculation": ["LC-ωPBE single point (9 atoms, 4×4×4 k-mesh): 61 s on 16 vCPUs (AMD EPYC)."]}}